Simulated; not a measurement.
{"formula": "CsKCaBr4", "space_group": "I4mm", "property": "Bader charges", "method": {"name": "r²SCAN+rVV10, with Bader's analysis of the density", "program": "our DFT code", "known_error": "In our tests on over 100 crystals, our DFT code's and VASP's mean charges of an element differed by 0.01 e in the median, and by about 0.3 e at most, in perchlorates, where our DFT code's match a calculation with all the electrons."}, "notes": ["A Bader charge is not an oxidation state: in a salt it's usually smaller, and in an alloy it also counts how the atoms share the space.", "Our own script averages the atoms' charges, and gives any maximum of the density on a bond between two like atoms of a non-metal or metalloid to those atoms.", "The remaining notes are on the crystal's structure and ground state.", "The gap of a halide in r²SCAN+rVV10 is typically 25 to 35% too narrow, by our tests."], "values": {"mean_charges_e": {"Cs": 0.85, "K": 0.89, "Ca": 1.54, "Br": -0.82}, "mean_basin_volumes_Å3": {"Cs": 40.0, "K": 25.4, "Ca": 13.0, "Br": 44.2}}, "structure": {"cell": {"a": 5.584, "c": 17.28}, "sites": [["Cs", "2a", 0, 0, 0], ["K", "2a", 0, 0, 0.2797], ["Ca", "2a", 0, 0, 0.6384], ["Br", "2a", 0, 0, 0.4717], ["Br", "2a", 0, 0, 0.8027], ["Br", "4b", 0, 0.5, 0.1457]], "relaxed_in": "r²SCAN+rVV10", "starting_structure": "a calculated one from the Alexandria database"}, "ground_state": {"method": "r²SCAN+rVV10", "program": "our DFT code", "energy_above_hull_meV_per_atom": 53, "magnetic_order": "none"}, "notes_on_the_results": {"notes": ["The basins leave out 5% of the cell, where the density is under 0.001 electrons per bohr³."]}, "run_times": {"this_property": ["Our DFT code, r²SCAN+rVV10 single point with Bader charges (7 atoms, 147 k-points): 30 s on 4 vCPUs (Intel Xeon)."]}}